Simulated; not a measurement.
{"formula": "GaAlAs2", "space_group": "I-42d", "property": "doping limits", "method": {"name": "r²SCAN supercells of the charged native defects, at one k-point, corrected for their size, and set against HSE06's band edges", "program": "VASP 6.6.1, with our DFT code for the band edges and the permittivity, and pydefect 0.10.1 for the correction", "known_error": "Where two crystals' limits differed by 0.75 eV or more, the one with the lower value had reached the higher measured carrier density in 26 of 26 p-type pairs, mostly against three oxides, and 36 of 47 n-type ones, and in wide gaps the limits can be too hopeful by 0.7 eV or more."}, "notes": ["The limits are from vacancies of Ga, Al and As; interstitial Ga, Al and As; the antisites As on Ga, As on Al, Ga on As, Ga on Al and Al on As. Net charges are in brackets, with any spin. With its electrons paired, each is taken at its usual charges, or, if it has none, at growing charges of both signs, up to one that is too great for it, and beyond 4 only as far as its ions' full charges lead. Unpaired electrons are tried where one of those states has a level for them. A listed state needn't be the defect's stable one anywhere in the gap, and at a high charge may include carriers that the host traps beside it. The supercell has 48 atoms, and its images lie 10.6 Å apart. There, at one mean-value k-point, away from Γ, VASP relaxed 51 defect structures with PBEsol, and then, with r²SCAN, each defect's best at each charge that it held. A relaxation stops, often at its first step in the second functional, once it is predicted to gain under 4 meV more in the first or 8 meV in the second, and that gain is counted. One that runs out of steps may have up to 50 meV left. The size correction (after Kumagai and Oba) uses a static permittivity of 11.7.", "A limit is the Fermi level at which the first of these native defects costs nothing, and says nothing of whether a dopant dissolves or is shallow.", "The remaining notes are on the crystal's structure and ground state.", "The gap in r²SCAN is typically 20 to 30% too narrow, by our tests."], "caution": "Some of these results are doubtful; see the notes after them.", "values": {"host_band_gap_eV": 2.08, "p_type_limit_above_valence_band_eV": -0.52, "n_type_limit_below_conduction_band_eV": -0.07, "growth_for_these_limits": "the best for each doping"}, "structure": {"cell": {"a": 5.672, "c": 11.349}, "sites": [["Ga", "4a", 0, 0, 0], ["Al", "4b", 0, 0, 0.5], ["As", "8d", 0.2501, 0.25, 0.125]], "relaxed_in": "r²SCAN", "starting_structure": "a calculated one from the Alexandria database"}, "ground_state": {"method": "r²SCAN", "program": "our DFT code", "energy_above_hull_meV_per_atom": 4, "magnetic_order": "none"}, "notes_on_the_results": {"notes": ["Aligned by the mean electrostatic potential, HSE06's valence-band top lies 0.20 eV below r²SCAN's, and its conduction-band bottom 0.09 eV above r²SCAN's, whose gap is 1.79 eV with the supercell's settings. The chemical potentials are bounded by the crystal's competing phases, calculated in our DFT code with r²SCAN at 0 K. Any lower form of its own formula is ignored. These energies put the crystal 4 meV per atom above its competing phases of other formulas, which is within the functional's error, so it is taken as level with them, which narrows the chemical potentials' range or fixes them.", "p-type limit: −0.52 eV, counted from the valence-band top into the gap, and so inside the band. Only with the Fermi level there would interstitial Al (3+) and As on Al (2+) cost nothing. This is with chemical potentials, counted from the elements at 0 K, of −0.42 eV for Ga, −0.77 eV for Al and −0.49 eV for As, in equilibrium with solid AlAs from the Materials Project and solid GaAs from the Materials Project.", "In that growth, with the Fermi level at the valence-band top, the formation energies, in the order in which the donors would pin it, are 1.57 eV for interstitial Al (3+), 1.04 eV for As on Al (2+), 1.14 eV for As on Ga (2+), 2.05 eV for interstitial Ga (3+), 2.40 eV for the As vacancy (3+), 2.07 eV for interstitial Ga (2+, spin 1/2), 2.13 eV for interstitial Al (2+, spin 1/2), 3.36 eV for interstitial As (3+), 2.58 eV for the As vacancy (2+, spin 1/2), 1.51 eV for As on Al (+, spin 1/2), 1.55 eV for As on Ga (+, spin 1/2), 3.46 eV for interstitial As (2+, spin 1/2), 2.05 eV for interstitial Ga (+), 2.66 eV for the As vacancy (+) and 3.15 eV for interstitial As (+). Where a defect costs more at a greater charge, by these energies it never takes that charge with the Fermi level in the gap. Interstitial Al (3+) has 4 As at 2.46 Å, 2 Ga at 2.98 Å and 3 Al at 2.97 Å.", "n-type limit: −0.07 eV, counted from the conduction-band bottom into the gap, and so inside the band. Only with the Fermi level there would the Al vacancy (3−) and Ga on As (2−) cost nothing. By HSE06's edges that is too near the edge to tell whether n-type doping is hindered. This is with chemical potentials, counted from the elements at 0 K, of −0.11 eV for Ga, −0.45 eV for Al and −0.80 eV for As, in equilibrium with solid AlAs from the Materials Project and solid GaAs from the Materials Project.", "In that growth, with the Fermi level at the conduction-band bottom, the formation energies, in the order in which the acceptors would pin it, are 0.21 eV for the Al vacancy (3−), 0.14 eV for Ga on As (2−), 0.28 eV for the Ga vacancy (3−), 1.53 eV for the As vacancy (3−), 1.07 eV for the Al vacancy (2−, spin 1/2), 2.19 eV for the As vacancy (4−, spin 1/2), 1.13 eV for the Ga vacancy (2−, spin 1/2), 1.24 eV for Al on As (2−), 0.94 eV for Ga on As (−, spin 1/2), 1.94 eV for the As vacancy (2−, spin 1/2), 4.90 eV for interstitial As (3−), 1.94 eV for Al on As (−, spin 1/2), 2.20 eV for the As vacancy (−) and 3.03 eV for interstitial As (−). Where a defect costs more at a greater charge, by these energies it never takes that charge with the Fermi level in the gap. Around the Al vacancy (3−), its 4 nearest As (at first 2.46 Å away) move about 0.25 Å inwards.", "Interstitial As (2−), Ga on Al (2−) and Ga on Al (−) are left out, since each doesn't hold that charge here, and gives electrons to the conduction band or to distant atoms. Whether a defect holds a charge was tested only in PBEsol or r²SCAN, so a state that is left out might be held with the Fermi level between r²SCAN's band edge and HSE06's. The n-type limit lies beyond r²SCAN's own band edge, so such a state could pin the Fermi level sooner.", "Another form of this crystal is 1 meV per atom lower, so this one may be unstable to a distortion that this supercell can't hold."]}, "run_times": {"this_property": ["Our DFT code, r²SCAN single point (8 atoms, 75 k-points): 6 s on 4 vCPUs (AMD EPYC).", "Our DFT code, HSE06 single point with band energies (8 atoms, 75 k-points, bands at 3 k-points): 44 s on 16 vCPUs (AMD EPYC).", "Our DFT code, r²SCAN single point with band energies (8 atoms, 5×5×5 k-mesh, bands at 4 k-points): 7 s on 4 vCPUs (AMD EPYC).", "Our DFT code, r²SCAN DFPT Γ-point phonons, permittivity and Born charges with their ground state (8 atoms, 75 k-points, 7×7×7 k-mesh for the density and further k-points of its own for the field's response): 45 s on 16 vCPUs (AMD EPYC).", "pydefect, finite-size charge corrections, 80 runs: 2 to 3 s each on 4 vCPUs (AMD EPYC), summing to 2.9 min.", "Its runs, timed or not, include those on the perfect crystal, and any on an element, but not those behind its hull of competing phases."]}}